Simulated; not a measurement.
{"formula": "SrMgNiF6", "space_group": "P-31c", "property": "infrared spectrum", "method": {"name": "r²SCAN+U (U = 2.4 eV on Ni), from the harmonic vibrations at Γ and the Born charges, with those charges from Berry phases, and with the electronic permittivity in HSE06", "program": "dft", "known_error": "In our tests of r²SCAN on 200 measured infrared and Raman lines of 41 crystals, half of the frequencies were within 1.6% and nine in ten within 7%, soft ones worst, but no intensity was compared with a measurement; none of those tests was on a magnet."}, "notes": ["In our tests HSE06's electronic permittivity was 5% below the measured one in MnO, and 7 to 25% below PBEsol+U's in four oxides.", "By symmetry, the optical modes are 3A1g + 8Eg, seen in Raman spectra alone; 5A2u + 9Eu, seen in infrared spectra alone; and 4A1u + 5A2g, seen in neither.", "Only a few kinds of bond are examined in naming a mode's motion, so it may also stretch others.", "The lines are at their harmonic, transverse frequencies. Stability away from Γ wasn't calculated. Intensities are areas, averaged over directions and for a mole of the formula as it's written. A relative one has the largest as 100, and is null where symmetry forbids the line. Brackets give the direction of the field that is absorbed. Only the main shares of the kinetic energy are given.", "The remaining notes are on the crystal's structure and ground state.", "In our tests on five chlorides and bromides, the gap in r²SCAN with a U was up to 1.5 eV too narrow. We have tested no fluoride, whose gap may be several eV too narrow.", "r²SCAN+U can choose the wrong magnetic order, or give one to a crystal that really has none."], "caution": "The crystal's structure or ground state is in some doubt; see the notes after the results.", "structure": {"cell": {"a": 5.235, "c": 10.438}, "sites": [["Sr", "2b", 0, 0, 0], ["Mg", "2c", "1/3", "2/3", 0.25], ["Ni", "2d", "2/3", "1/3", 0.25], ["F", "12i", 0.0034, 0.3673, 0.1447]], "relaxed_in": "r²SCAN+U (U = 2.4 eV on Ni)", "starting_structure": "a calculated one from the Alexandria database"}, "values": {"infrared_active_lines": 14, "strongest_line_cm-1": 389, "its_intensity_km_per_mol": 900, "total_intensity_km_per_mol": 2005, "highest_polar_longitudinal_frequency_cm-1": 541, "lines": [{"frequency_cm-1": 86, "symmetry": "Eg", "relative_intensity": null, "raman_active": true, "kinetic_energy": "F 59%, Ni 31%"}, {"frequency_cm-1": 105, "symmetry": "A2u (∥ c)", "relative_intensity": 9, "raman_active": false, "kinetic_energy": "F 63%, Sr 36%"}, {"frequency_cm-1": 105, "symmetry": "A2g", "relative_intensity": null, "raman_active": false, "kinetic_energy": "F 62%, Ni 31%"}, {"frequency_cm-1": 110, "symmetry": "Eu (⊥ c)", "relative_intensity": 0, "raman_active": false, "kinetic_energy": "Sr 82%, F 18%"}, {"frequency_cm-1": 129, "symmetry": "Eu (⊥ c)", "relative_intensity": 2, "raman_active": false, "kinetic_energy": "F 78%, Sr 18%"}, {"frequency_cm-1": 138, "symmetry": "Eu (⊥ c)", "relative_intensity": 18, "raman_active": false, "kinetic_energy": "Sr 56%, F 37%"}, {"frequency_cm-1": 146, "symmetry": "Eg", "relative_intensity": null, "raman_active": true, "kinetic_energy": "F 98%"}, {"frequency_cm-1": 171, "symmetry": "A1u", "relative_intensity": null, "raman_active": false, "kinetic_energy": "Sr 91%"}, {"frequency_cm-1": 184, "symmetry": "A2g", "relative_intensity": null, "raman_active": false, "kinetic_energy": "Ni 43%, F 37%, Mg 20%"}, {"frequency_cm-1": 190, "symmetry": "A2u (∥ c)", "relative_intensity": 0, "raman_active": false, "kinetic_energy": "Ni 50%, F 27%, Mg 20%"}, {"frequency_cm-1": 204, "symmetry": "A1u", "relative_intensity": null, "raman_active": false, "kinetic_energy": "F 98%"}, {"frequency_cm-1": 211, "symmetry": "Eu (⊥ c)", "relative_intensity": 4, "raman_active": false, "kinetic_energy": "F 72%, Ni 19%"}, {"frequency_cm-1": 219, "symmetry": "Eg", "relative_intensity": null, "raman_active": true, "kinetic_energy": "F 81%, Ni 16%"}, {"frequency_cm-1": 223, "symmetry": "A1g", "relative_intensity": null, "raman_active": true, "kinetic_energy": "F 100%"}, {"frequency_cm-1": 242, "symmetry": "A2g", "relative_intensity": null, "raman_active": false, "kinetic_energy": "F 74%, Mg 24%"}, {"frequency_cm-1": 260, "symmetry": "A2u (∥ c)", "relative_intensity": 6, "raman_active": false, "kinetic_energy": "F 52%, Sr 30%, Mg 17%"}, {"frequency_cm-1": 292, "symmetry": "Eu (⊥ c)", "relative_intensity": 0, "raman_active": false, "kinetic_energy": "F 85%"}, {"frequency_cm-1": 298, "symmetry": "Eg", "relative_intensity": null, "raman_active": true, "kinetic_energy": "F 84%"}, {"frequency_cm-1": 314, "symmetry": "Eg", "relative_intensity": null, "raman_active": true, "kinetic_energy": "F 55%, Ni 27%, Mg 18%"}, {"frequency_cm-1": 316, "symmetry": "Eu (⊥ c)", "relative_intensity": 4, "raman_active": false, "kinetic_energy": "F 51%, Ni 29%, Mg 17%"}, {"frequency_cm-1": 338, "symmetry": "Eu (⊥ c)", "relative_intensity": 6, "raman_active": false, "kinetic_energy": "F 98%"}, {"frequency_cm-1": 341, "symmetry": "Eg", "relative_intensity": null, "raman_active": true, "kinetic_energy": "F 100%"}, {"frequency_cm-1": 385, "symmetry": "A2u (∥ c)", "relative_intensity": 8, "raman_active": false, "kinetic_energy": "F 78%, Ni 20%", "motion": "stretches Ni–F"}, {"frequency_cm-1": 389, "symmetry": "A2g", "relative_intensity": null, "raman_active": false, "kinetic_energy": "F 75%", "motion": "stretches Ni–F and Mg–F"}, {"frequency_cm-1": 389, "symmetry": "Eu (⊥ c)", "relative_intensity": 100, "raman_active": false, "kinetic_energy": "F 64%, Mg 21%", "motion": "stretches Ni–F"}, {"frequency_cm-1": 393, "symmetry": "Eg", "relative_intensity": null, "raman_active": true, "kinetic_energy": "F 66%, Mg 20%", "motion": "stretches Ni–F"}, {"frequency_cm-1": 405, "symmetry": "A1g", "relative_intensity": null, "raman_active": true, "kinetic_energy": "F 100%"}, {"frequency_cm-1": 409, "symmetry": "A1u", "relative_intensity": null, "raman_active": false, "kinetic_energy": "F 99%"}, {"frequency_cm-1": 434, "symmetry": "A2u (∥ c)", "relative_intensity": 46, "raman_active": false, "kinetic_energy": "Mg 53%, F 39%", "motion": "stretches Mg–F"}, {"frequency_cm-1": 450, "symmetry": "Eu (⊥ c)", "relative_intensity": 20, "raman_active": false, "kinetic_energy": "F 56%, Mg 41%", "motion": "stretches Mg–F"}, {"frequency_cm-1": 455, "symmetry": "Eg", "relative_intensity": null, "raman_active": true, "kinetic_energy": "F 57%, Mg 40%", "motion": "stretches Mg–F"}, {"frequency_cm-1": 462, "symmetry": "A1g", "relative_intensity": null, "raman_active": true, "kinetic_energy": "F 100%", "motion": "stretches Ni–F"}, {"frequency_cm-1": 470, "symmetry": "A1u", "relative_intensity": null, "raman_active": false, "kinetic_energy": "F 94%"}, {"frequency_cm-1": 533, "symmetry": "A2g", "relative_intensity": null, "raman_active": false, "kinetic_energy": "F 51%, Mg 36%", "motion": "stretches Mg–F"}]}, "ground_state": {"method": "r²SCAN+U", "program": "dft", "energy_above_hull_meV_per_atom": 18, "magnetic_order": "ferromagnetic", "kind_of_order_is_decided_in_this_method": false}, "notes_on_the_results": {"notes": ["The Born charges, as means over directions and each element's atoms, are 2.46 for Sr, 1.97 for Mg, 1.98 for Ni and −1.07 for F. A line's dipole needn't follow from the mean Born charges, since their principal values run from −1.42 to −0.72 for F.", "The remaining notes are on the crystal's structure and ground state.", "The magnetic order is undecided, since the lowest states are too close to rank with confidence."]}, "run_times": {"this_property": ["r²SCAN+U finite-difference Γ-point phonons with their ground state (18 atoms, 48 k-points, spin-polarised): 57 s on 16 vCPUs (AMD EPYC).", "r²SCAN+U single point with Berry-phase polarisation (18 atoms, 75 k-points, spin-polarised): 18 s on 4 vCPUs (AMD EPYC).", "r²SCAN+U single point with Berry-phase polarisation, 9 runs (18 atoms, 75 k-points, spin-polarised): 13 to 30 s each on 16 vCPUs (AMD EPYC), summing to 3.4 min.", "HSE06 single point (18 atoms, 12 k-points, spin-polarised): 16 s on 16 vCPUs (AMD EPYC).", "HSE06 DFPT permittivity and Born charges with their ground state (18 atoms, 12 k-points, further k-points of its own for the field's response, spin-polarised): 3.3 min on 16 vCPUs (AMD EPYC).", "Together these used 2.1 vCPU-hours."]}}